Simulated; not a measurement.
{"formula": "Pt3TeO8", "space_group": "P6_3mc", "property": "electric field gradients and quadrupole couplings", "method": {"name": "r²SCAN", "program": "dft", "known_error": "In our tests on 74 crystals, 83 quadrupole couplings of various elements lay typically 10% from the measured ones, and within 25% four times in five, though small ones can be far off."}, "notes": ["The gradients are for atoms at rest. Vzz is the tensor's principal value of largest size. A coupling is the size of eQVzz/h, for the isotope's tabulated quadrupole moment Q (Stone, IAEA, INDC(NDS)-0833, 2021). A site's number counts its element's sites in the structure's order.", "Spin–orbit coupling is left out, which can move the gradients at and beside Pt and Te. In our tests it moved some heavy elements' by next to nothing, and Bi's in Bi₂Se₃ by over half."], "caution": "Some of these results are doubtful; see the notes after them.", "values": {"sites": {"Pt": {"Vzz_1e21_V_per_m2": null}, "Te": {"Vzz_1e21_V_per_m2": -26.5, "asymmetry": 0.0}, "O1": {"Vzz_1e21_V_per_m2": -9.31, "asymmetry": 0.0, "Vzz_axis": "along c", "isotope": "17O", "quadrupole_coupling_size_MHz": 5.76, "highest_NQR_line_MHz": 1.73}, "O2": {"Vzz_1e21_V_per_m2": -9.75, "asymmetry": 0.0, "Vzz_axis": "along c", "isotope": "17O", "quadrupole_coupling_size_MHz": 6.03, "highest_NQR_line_MHz": 1.81}, "O3": {"Vzz_1e21_V_per_m2": -15.8, "asymmetry": 0.14, "Vzz_axis": "at 82° to its shortest bond (to Pt)", "isotope": "17O", "quadrupole_coupling_size_MHz": 9.76, "highest_NQR_line_MHz": 2.92}, "O4": {"Vzz_1e21_V_per_m2": -9.08, "asymmetry": 0.27, "Vzz_axis": "at 66° to its shortest bond (to Pt)", "isotope": "17O", "quadrupole_coupling_size_MHz": 5.62, "highest_NQR_line_MHz": 1.66}}}, "structure": {"cell": {"a": 6.279, "c": 8.968}, "sites": [["Pt", "6c", 0.1662, 0.8338, 0], ["Te", "2b", "1/3", "2/3", 0.2928], ["O", "2a", 0, 0, 0.1033], ["O", "2b", "1/3", "2/3", 0.896], ["O", "6c", 0.144, 0.856, 0.3797], ["O", "6c", 0.4748, 0.5252, 0.1276]], "relaxed_in": "r²SCAN", "starting_structure": "a calculated one from the Alexandria database"}, "ground_state": {"method": "r²SCAN", "program": "dft", "energy_above_hull_meV_per_atom": 129, "magnetic_order": "none"}, "notes_on_the_results": {"notes": ["In 10²¹ V/m², Vzz comes out as −10.7 (asymmetry 0.90) at Pt. That isn't given as a value, since it's what is left of large parts that cancel, on which our codes have disagreed.", "By Löwdin's projections, O1's p orbital along the axis of Vzz holds 1.72 electrons, and the two across it 1.53 each on average; O2's p orbital along the axis of Vzz holds 1.74 electrons, and the two across it 1.54 each on average; O3's p orbital along the axis of Vzz holds 1.87 electrons, and the two across it 1.51 each on average. These counts move charge from anions to cations, so they compare only between sites with like neighbours, and to about 0.03 electron. In our tests such counts followed large changes of a gradient, but not always those of about 10%.", "Where the asymmetry is near 1, Vzz's sign and axis say little.", "The remaining notes are on the crystal's structure and ground state.", "In r²SCAN, a gap as narrow as this crystal's is often half the real one, or less."]}, "run_times": {"this_property": ["r²SCAN single point with electric field gradients (24 atoms, 180 k-points): 30 s on 4 vCPUs (AMD EPYC).", "r²SCAN single point (24 atoms, 180 k-points): 41 s on 4 vCPUs (AMD EPYC).", "Together these used 4.7 vCPU-minutes."]}}